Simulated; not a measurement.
{"formula": "Sr2NiCuSb2", "space_group": "P-6m2", "property": "electron–phonon coupling and superconductivity", "method": {"name": "Harmonic phonons and their coupling to the electrons by linear response in PBEsol, with spin–orbit coupling, and then the isotropic Eliashberg equations, with an assumed μ* of 0.13, the conventional value (arXiv:cond-mat/9604124), which we take at the phonons' root mean square energy", "program": "dft", "known_error": "In our tests on 11 heavy superconductors it gave 0.4 to 3.4 times the measured transition temperatures, and typically 0.8 times."}, "notes": ["The mesh of phonons stands for a supercell 13 Å wide. The electrons' smearing of 0.4 eV, with which the phonons were calculated, can hide a weak charge-density wave. For the sums over the Fermi surface, the phonons and their coupling were interpolated onto a much denser mesh.", "With an eighth of the points on the mesh for the Fermi surface, λ comes out within 1%. The full mesh's density of states is within 3% of the converged one. The phonons' own mesh wasn't refined. At q = (0.5, 0, 0) and q = (0.5, 0, 0.5) in the reciprocal axes of the cell that is given, where a distortion would double the primitive cell, the phonons are merely interpolated, so an instability there could be missed.", "A transition temperature of zero means that none was found down to 0.1 K.", "It's in PBEsol since we don't run r²SCAN's linear response with spin–orbit coupling."], "caution": "Some of these results are doubtful; see the notes after them.", "values": {"electron_phonon_coupling_lambda": 0.2, "lambda_by_the_element_that_moves": {"Sr": 0.06, "Ni": 0.05, "Cu": 0.02, "Sb": 0.06}, "three_lowest_branches_share_of_lambda_percent": 24, "most_strongly_coupled_share_of_the_zone_that_gives_half_of_lambda_percent": 39, "superconducting_temperature_K": 0.0, "superconducting_temperature_at_other_mu_star_K": {"0.10": 0, "0.16": 0}, "superconducting_temperature_anisotropic_K": 0.0, "sommerfeld_coefficient_with_phonon_enhancement_mJ_per_K2_per_mol_of_formula_units": 7.6, "states_of_both_spins_at_fermi_level_per_eV_per_atom": 0.45, "plasma_energy_eV": 3.1, "root_mean_square_fermi_speed_1e6_m_per_s": 0.46, "coupling_weighted_logarithmic_mean_phonon_energy_meV": 13, "coupling_weighted_root_mean_square_phonon_energy_meV": 15, "lambda_times_mean_square_phonon_energy_meV2": 46, "phonon_energy_below_which_half_of_lambda_lies_meV": 12, "highest_phonon_energy_meV": 27}, "structure": {"cell": {"a": 4.389, "c": 9.119}, "sites": [["Sr", "2g", 0, 0, 0.2468], ["Ni", "1c", "1/3", "2/3", 0], ["Cu", "1f", "2/3", "1/3", 0.5], ["Sb", "1d", "1/3", "2/3", 0.5], ["Sb", "1e", "2/3", "1/3", 0]], "relaxed_in": "r²SCAN+rVV10", "starting_structure": "a calculated one from the Open Quantum Materials Database"}, "ground_state": {"method": "r²SCAN+rVV10", "program": "dft", "energy_above_hull_meV_per_atom": 40, "magnetic_order": "none"}, "notes_on_the_results": {"notes": ["The values aren't for the structure given, but for the one to which it relaxes again in PBEsol without dispersion forces or spin–orbit coupling, where its volume is 1.8% smaller.", "The density of states is averaged over much less than 0.1 eV, and a mean over that range differs from it."]}, "run_times": {"this_property": ["PBEsol single point, 2 runs (6 atoms): 14 s (81 k-points) and 15 s (726 k-points) on 4 vCPUs (Intel Xeon).", "PBEsol relaxation, 2 runs (6 atoms): 23 s (726 k-points, 4 steps) and 42 s (324 k-points, 5 steps) on 4 vCPUs (Intel Xeon).", "PBEsol+SOC DFPT electron–phonon coupling with its ground state, Boltzmann resistivity and Eliashberg equations (6 atoms, 486 k-points, 18-point q-mesh, 9,216-point fine k- and q-mesh): 64 min on 60 vCPUs (Intel Xeon).", "Together these used 64 vCPU-hours."]}}